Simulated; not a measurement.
{"formula": "PbZr3O8", "space_group": "I-42m", "property": "lattice thermal conductivity", "of": {"temperature_K": 300}, "method": {"name": "the phonons' Boltzmann equation with three-phonon, four-phonon and isotope scattering, and wave-like tunnelling between branches, on forces from r²SCAN", "program": "The DFT code, phono3py 4.13 and FourPhonon 1.3, with our own scripts for the force constants", "known_error": "In our test of r²SCAN near 300 K on 7 crystals with such strongly damped phonons, it was typically a factor of 1.4 from the measured value, and mostly too low."}, "notes": ["The crystal is taken as perfectly ordered, and any mixing of its elements on one kind of site, as in a solid solution, would usually lower the conductivity, and greatly if their masses differ widely.", "The conductivity is a mean over directions, for the perfect lattice as it is at 0 K, whether or not that survives to this temperature.", "The force constants were fitted to the forces in 118 randomly displaced supercells, with Born charges found by perturbation theory with r²SCAN.", "The strongest bonds set the cubic forces' share, which says little of a loosely held atom.", "The carriers' medians are weighted by the heat that each mode carries, and that of the free path needn't be the product of the other two. These medians follow whichever modes still carry the heat, so more scattering can raise them.", "Branches are counted from the lowest at each wavevector.", "The phonons' mesh has 810 wavevectors, and a listed mode's share of the heat is that of all its equivalent wavevectors together. The modes nearest Γ also stand for the longer waves that the mesh misses, so their shares, and those of the lowest frequencies, depend on the mesh. The four-phonon rates are sampled at random, so the lifetime and share of a mode that is scattered mostly that way can be far off.", "Tunnelling between branches is in the conductivity, and is left out of the shares of the heat and of the medians.", "The grains' walls are taken to scatter every phonon. The values by axis within one grain have the bulk crystal's tunnelling.", "An element's sites are numbered in the order in which the structure lists them.", "Wavevectors q are in the reciprocal axes of the conventional cell.", "The vibrations are calculated without spin–orbit coupling, which can shift them with such heavy atoms.", "The remaining notes are on the crystal's structure and ground state.", "The gap in r²SCAN is typically 20 to 30% too narrow, by our tests."], "caution": "Some of these results are doubtful; see the notes after them.", "structure": {"cell": {"a": 5.143, "c": 10.653}, "sites": [["Pb", "2a", 0, 0, 0], ["Zr", "2b", 0, 0, 0.5], ["Zr", "4d", 0, 0.5, 0.25], ["O", "8i", 0.2284, 0.2284, 0.3429], ["O", "8i", 0.2474, 0.2474, 0.0982]], "relaxed_in": "r²SCAN", "starting_structure": "a guess, made by putting other elements into another crystal's structure, and relaxing or resizing it with learned potentials"}, "values": {"conductivity_W_per_m_K": 2.1, "conductivity_by_axis_W_per_m_K": {"a": 2.3, "b": 2.3, "c": 1.6}, "isotopically_pure_conductivity_W_per_m_K": 2.1, "conductivity_in_100_nm_grains_W_per_m_K": 2.0, "conductivity_by_axis_within_one_100_nm_grain_W_per_m_K": {"a": 2.2, "b": 2.2, "c": 1.6}, "frequency_below_which_heat_is_carried_in_100_nm_grains_cm-1": {"50%": 134, "90%": 433}, "percent_of_heat_by_the_lowest_three_branches_in_100_nm_grains": 35, "lattice_thermal_diffusivity_mm2_per_s": 0.76, "isochoric_heat_capacity_MJ_per_m3_K": 2.73, "heat_carriers": {"median_free_path_nm": 1.2, "median_speed_km_per_s": 2.5, "median_lifetime_ps": 0.42, "percent_of_heat_capacity_that_carries_half_the_heat": 11}, "frequency_below_which_heat_is_carried_cm-1": {"50%": 132, "90%": 428}, "percent_of_heat_by_frequency_cm-1": {"0 to 100": 40, "100 to 200": 27, "200 to 300": 13, "300 to 400": 8, "400 to 500": 7, "500 to 600": 4, "over 600": 2}, "percent_of_heat_by_branch": {"1": 14, "2": 15, "3": 7, "4": 6, "5": 4, "6": 4, "7 to 36": 50}, "modes_that_carry_the_most_heat": [{"branch": 1, "at": "q = (1/9, 1/9, 1/5)", "equivalent_wavevectors": 8, "frequency_cm-1": 38, "speed_km_per_s": 3.1, "lifetime_ps": 3.7, "percent_of_heat": 1.1}, {"branch": 2, "at": "q = (2/9, 1/9, 1/5)", "equivalent_wavevectors": 16, "frequency_cm-1": 53, "speed_km_per_s": 2.9, "lifetime_ps": 2.4, "percent_of_heat": 1.1}, {"branch": 2, "at": "q = (2/9, 0, 1/5)", "equivalent_wavevectors": 8, "frequency_cm-1": 47, "speed_km_per_s": 3.8, "lifetime_ps": 2.7, "percent_of_heat": 1.1}, {"branch": 1, "at": "q = (2/9, 1/9, 1/5)", "equivalent_wavevectors": 16, "frequency_cm-1": 46, "speed_km_per_s": 2.9, "lifetime_ps": 2.3, "percent_of_heat": 1.0}, {"branch": 2, "at": "q = (1/9, 0, 0)", "equivalent_wavevectors": 4, "frequency_cm-1": 14, "speed_km_per_s": 2.2, "lifetime_ps": 8.7, "percent_of_heat": 0.9}, {"branch": 2, "at": "q = (1/3, 1/9, 1/5)", "equivalent_wavevectors": 16, "frequency_cm-1": 66, "speed_km_per_s": 3.2, "lifetime_ps": 1.7, "percent_of_heat": 0.8}, {"branch": 1, "at": "q = (1/9, 1/9, 0)", "equivalent_wavevectors": 4, "frequency_cm-1": 22, "speed_km_per_s": 2.6, "lifetime_ps": 5.8, "percent_of_heat": 0.7}, {"branch": 2, "at": "q = (1/9, 0, 1/5)", "equivalent_wavevectors": 8, "frequency_cm-1": 35, "speed_km_per_s": 3.3, "lifetime_ps": 1.9, "percent_of_heat": 0.7}], "heat_capacity_weighted_anharmonic_linewidth_percent_of_frequency": 7.7, "cubic_forces_at_classical_thermal_displacements_percent_of_harmonic": 13, "four_phonon_percent_of_heat_carrying_phonons_scattering": 20, "tunnelling_percent_of_conductivity": 36}, "ground_state": {"method": "r²SCAN", "program": "dft", "energy_above_hull_meV_per_atom": 45, "magnetic_order": "none"}, "notes_on_the_results": {"notes": ["The conductivity would be 33% higher without four-phonon scattering, and 3% lower in the relaxation-time approximation.", "Our own correction for the longest sound waves, which phono3py's mesh samples poorly, gives 2% of the conductivity.", "Tunnelling isn't calculated again for the mean values without four-phonon scattering, with one isotope of each element and in grains, but is held at 0.75 W/(m K).", "By the fitted force constants, the lowest optical mode at Γ is 47 cm⁻¹, moving the atoms mostly along c, with 47% of its kinetic energy on Pb, 29% on Zr (27% on Zr1) and 24% on O (15% on O1); and the lowest mode of the waves that double the cell, at the zone-boundary point q = (0, 0, 1), is 33 cm⁻¹, moving the atoms mostly perpendicular to c, with 38% of its kinetic energy on Pb, 34% on O (20% on O1 and 14% on O2) and 28% on Zr (21% on Zr2). Under 40 cm⁻¹ the fit can be off by tens of cm⁻¹, and can hide a weak instability. But a separate calculation by frozen waves gave 21 cm⁻¹ for the lowest mode of the waves that double the cell. So at least one of the two calculations is off there, and the conductivity may be too.", "At 300 K its phonons are strongly damped. Heat then also shifts their frequencies, which is left out, and can change the value by a third or more.", "A separate calculation of its harmonic spectrum, by frozen waves, found no imaginary mode at its own wavevectors."]}, "run_times": {"this_property": ["Drawing of randomly displaced supercells: 2 s on 4 vCPUs (AMD EPYC).", "r²SCAN single point, 24 runs (60 atoms): from 10 s (2×2×2 k-mesh) to 30 s (12 k-points) on 16 vCPUs (AMD EPYC), summing to 5.8 min.", "r²SCAN single point, 98 runs: from 12 s (36 atoms, 6 k-points) to 33 s (60 atoms, 6 k-points) on 4 vCPUs (AMD EPYC), summing to 34 min.", "r²SCAN DFPT permittivity and Born charges with their ground state (12 atoms, 147 k-points, further k-points of its own for the field's response): 9 s on 16 vCPUs (AMD EPYC).", "phono3py and FourPhonon, phonon Boltzmann transport with three-phonon scattering and randomly sampled four-phonon processes, after a fit of force constants to given forces (12 atoms, 810 three-phonon q-points): 5.8 min on 16 vCPUs (Intel Xeon).", "Together these used 5.4 vCPU-hours."]}}